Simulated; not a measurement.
{"material": "P6₃mc AlN(11-20) on Im-3m Nb(100)", "what": "A dielectric film's permittivity, and the inverse capacitance of its ideal interface, calculated in r²SCAN+rVV10", "check_against_measurements": "The interface capacitance from this method failed its check against measurements, so it is only an ideal, abrupt interface's and shouldn't be taken for a real device's. On six measured capacitors it did worse than guessing, being about 60 m²/F too low for two of amorphous Al₂O₃, for which sapphire stood in, and from 7 too low to 9 too high for the others. The permittivities were far better than guessing, but also missed the bars that were set beforehand: the static one through a few crystals with soft modes, and the electronic one narrowly.", "cell": {"method": "Both lattices are from r²SCAN+rVV10 in VASP, and the electrode is strained to fit the film. This is the pair's smallest fit, whose faces needn't be those that would grow. The learned potential PET-MAD, with D3's dispersion, relaxed 32 placings and chose the endings and how the two lie. r²SCAN+rVV10 in our DFT code then relaxed the stack to 0.01 eV/Å, within any symmetry that it nearly had, and with the electrode's last 3 Å held where that potential left it. The DFT runs have no spin. It wasn't searched for unstable modes, and nothing tests whether the two would react.", "film": {"bulk_lattice_lengths_A": [3.102, 3.102, 4.972], "atoms": 112, "thickness_between_outer_atoms_A": 20.3, "plane_at_the_interface_before_relaxing": "4 Al and 4 N"}, "electrode": {"bulk_lattice_lengths_A": [3.294, 3.294, 3.294], "atoms": 30, "thickness_between_outer_atoms_A": 8.4, "plane_at_the_interface_before_relaxing": "5 Nb", "strain_in_the_plane": "+3.1% and −4.5%"}, "shortest_distance_across": "2.14 Å, from the electrode's Nb to the film's N"}, "definitions": "The permittivity is along the film's normal. For a film of thickness t, 1/C per area is t/(ε ε₀) plus this one interface's inverse capacitance, and a capacitor's other interface adds its own. t counts from where the film would begin if all its atoms had the density of its middle, and each Å by which that plane is moved into the film adds 11.29/ε m²/F. A negative value only means that the film acts thinner than t. The added oxide thickness is the same quantity in Å of SiO₂. The electrode's imperfect screening is included. A small part of that, the Fermi level's rise within its bands, was worked out from its levels outside the program. Here t counts from 0.99 Å above the electrode's highest atom. Our DFT code's own output counts t from the input's dielectric_boundary, midway between the two sides, and lacks that small part, so it prints another value.", "with_relaxed_ions": {"method": "r²SCAN+rVV10, on 4×4 k-points with 0.15 eV of Gaussian smearing. A charged sheet over the film draws in 3×10¹² electrons per cm², and the values come from a straight line through the potential's change in the film. The ions relax in its field, at 0 K, with the film free along its normal and in shear but clamped in its plane. Constant forces cancel those that the first relaxation left.", "program": "Our DFT code (PAW, 500 eV)", "known_error": "The permittivity was a median of 4% from measurements at room temperature, on 39 crystals, but four of the five measured above 30 came out 18 to 110% too high. The inverse capacitance failed its check, and in trials on about 40 stacks a thicker film, a tighter relaxation or an electrode's finer k-mesh moved it by up to 0.8 m²/F, but for one that then fell into another structure.", "errors_from_the_lines_bend_and_any_leak_alone": {"permittivity": 0.03, "inverse_capacitance_m2_per_F": 0.07}, "static_permittivity": 7.86, "inverse_interface_capacitance_m2_per_F": -1.1, "added_oxide_thickness_A": -0.4}, "with_frozen_ions": {"method": "r²SCAN+rVV10, on 4×4 k-points with 0.15 eV of Gaussian smearing. A charged sheet over the film draws in 3×10¹² electrons per cm², and the values come from a straight line through the potential's change in the film. The ions are frozen.", "program": "Our DFT code (PAW, 500 eV)", "known_error": "The permittivity was 5% too high on average, against 36 measured crystals. This inverse capacitance wasn't compared with measurements. A k-mesh twice as fine moved it by up to 0.3 m²/F on ten electrodes. VASP repeated it within 0.5 on five of the six stacks that had a value in both codes.", "errors_from_the_lines_bend_and_any_leak_alone": {"permittivity": 0.02, "inverse_capacitance_m2_per_F": 0.1}, "electronic_permittivity": 4.2, "inverse_interface_capacitance_m2_per_F": -1.3, "added_oxide_thickness_A": -0.4}, "bulk_crystal": {"method": "The dielectric response of the film's bulk crystal in r²SCAN+rVV10, along the film's normal, at 0 K and in a fixed cell", "program": "our DFT code", "known_error": "Against measurements, the electronic value was 5% too high on average (41 crystals). The static one was a median of 5% off (43), but up to 60% too high where a mode is soft, and over three times too high in rutile.", "pressure_at_this_lattice_GPa": 0.3, "static_permittivity": 7.74, "electronic_permittivity": 4.19}, "structure": {"about": "As relaxed above. The first 112 atoms are the film's.", "cell_in_the_plane_A": [[4.972, 5.372], [-4.972, 5.372]], "symbols": "Al Al N N Al Al N N Al Al N N Al Al N N Al Al N N Al Al N N Al Al N N Al Al N N Al Al N N Al Al N N Al Al N N Al Al N N Al Al N N Al Al N N Al Al N N Al Al N N Al Al N N Al Al N N Al Al N N Al Al N N Al Al N N Al Al N N Al Al N N Al Al N N Al Al N N Al Al N N Al Al N N Al Al N N Nb Nb Nb Nb Nb Nb Nb Nb Nb Nb Nb Nb Nb Nb Nb Nb Nb Nb Nb Nb Nb Nb Nb Nb Nb Nb Nb Nb Nb Nb", "positions_A": "-0.06 6.15 36.14; 2.43 4.67 36.14; -1.82 6.31 36.31; 0.66 4.52 36.31; 0.05 8.98 34.81; -2.44 7.22 34.81; 3.12 3.62 34.77; 0.64 1.83 34.77; 0.04 6.30 33.20; 2.52 4.52 33.20; -1.86 6.32 33.22; 0.62 4.51 33.22; 0.04 8.99 31.67; -2.45 7.20 31.67; 3.11 3.62 31.66; 0.63 1.83 31.66; 0.04 6.31 30.11; 2.52 4.52 30.11; -1.86 6.31 30.11; 0.62 4.52 30.11; 0.04 8.99 28.56; -2.45 7.20 28.56; 3.11 3.62 28.56; 0.62 1.83 28.56; 0.04 6.31 27.00; 2.52 4.52 27.00; -1.86 6.31 27.00; 0.62 4.52 27.00; 0.04 8.99 25.45; -2.45 7.20 25.45; 3.11 3.62 25.45; 0.63 1.83 25.45; 0.04 6.31 23.89; 2.52 4.52 23.89; -1.86 6.31 23.90; 0.63 4.52 23.90; 0.03 8.99 22.35; -2.45 7.20 22.34; 3.11 3.62 22.34; 0.63 1.83 22.35; 0.04 6.31 20.77; 2.53 4.52 20.78; -1.86 6.31 20.78; 0.63 4.52 20.80; 0.03 8.98 19.25; -2.44 7.22 19.23; 3.11 3.63 19.21; 0.64 1.84 19.26; 0.06 6.33 17.57; 2.54 4.47 17.59; -1.85 6.33 17.67; 0.65 4.53 17.69; 0.19 9.10 16.13; -2.57 7.08 16.08; 3.11 3.51 16.01; 0.51 1.76 16.18; -0.06 0.78 36.14; -2.54 4.67 36.14; 3.15 6.31 36.31; 0.66 9.89 36.31; 0.05 3.61 34.81; 2.53 7.22 34.81; -1.85 3.62 34.77; 0.64 7.20 34.77; 0.04 0.93 33.20; -2.45 4.52 33.20; 3.11 6.32 33.22; 0.62 9.88 33.22; 0.04 3.62 31.67; 2.52 7.20 31.67; -1.86 3.62 31.66; 0.63 7.20 31.66; 0.04 0.93 30.11; -2.45 4.52 30.11; 3.11 6.31 30.11; 0.62 9.89 30.11; 0.04 3.62 28.56; 2.52 7.20 28.56; -1.86 3.62 28.56; 0.62 7.20 28.56; 0.04 0.94 27.01; -2.45 4.52 27.01; 3.11 6.31 27.01; 0.62 9.89 27.00; 0.04 3.62 25.45; 2.52 7.20 25.45; -1.86 3.62 25.45; 0.62 7.20 25.45; 0.04 0.94 23.90; -2.45 4.52 23.90; 3.11 6.31 23.90; 0.62 9.89 23.90; 0.04 3.62 22.35; 2.52 7.20 22.36; -1.86 3.62 22.35; 0.62 7.20 22.34; 0.04 0.94 20.81; -2.45 4.52 20.81; 3.11 6.31 20.81; 0.62 9.89 20.80; 0.05 3.63 19.25; 2.51 7.20 19.28; -1.85 3.62 19.26; 0.61 7.19 19.21; 0.02 0.91 17.76; -2.44 4.56 17.75; 3.11 6.27 17.76; 0.64 9.90 17.74; 0.00 3.59 16.21; 2.65 7.29 16.29; -1.85 3.71 16.22; 0.74 7.28 16.04; 1.09 9.04 6.00; 0.10 0.46 7.50; 1.10 9.07 9.16; 0.12 0.49 10.91; 1.07 9.10 12.62; -0.13 0.79 14.38; -0.90 2.60 6.00; -1.89 4.75 7.50; -0.89 2.61 9.17; -1.91 4.74 10.92; -0.90 2.63 12.57; -1.78 4.60 14.27; 0.10 5.82 6.00; -0.89 7.98 7.50; 0.09 5.83 9.13; -0.89 7.96 10.86; 0.06 5.77 12.35; -0.86 7.87 14.13; 3.08 4.75 6.00; 2.09 6.90 7.50; 3.09 4.75 9.14; 2.07 6.93 10.82; 3.15 4.77 12.34; 1.76 6.70 14.00; -2.88 6.90 6.00; 1.09 3.68 7.50; -2.89 6.89 9.17; 1.12 3.65 10.85; -2.90 6.87 12.65; 1.66 4.01 14.19"}, "run_times": ["structure search with the learned potential PET-MAD and D3 (142 atoms): 440 s on 16 vCPUs (AMD EPYC).", "r²SCAN+rVV10 relaxation of the stack in our DFT code (142 atoms): 620 s on 16 vCPUs (AMD EPYC).", "r²SCAN+rVV10 gating of the stack with frozen ions in our DFT code (142 atoms): 594 s on 16 vCPUs (AMD EPYC).", "r²SCAN+rVV10 gating of the stack with relaxed ions in our DFT code (142 atoms): 1,726 s on 32 vCPUs (AMD EPYC).", "r²SCAN+rVV10 dielectric response of the bulk crystal in our DFT code (4 atoms): 18 s on 16 vCPUs (AMD EPYC)."]}